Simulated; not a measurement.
{"formula": "PrPS4", "space_group": "I4_1/acd", "property": "Bader charges", "method": {"name": "r²SCAN, with Bader's analysis of the density", "program": "our DFT code", "known_error": "In our tests on ten compounds of lanthanides with 4f in the core, our DFT code's charge on the lanthanide was 0.03 to 0.08 e higher than VASP's, and no other element's differed by more."}, "notes": ["A Bader charge is not an oxidation state: in a salt it's usually smaller, and in an alloy it also counts how the atoms share the space.", "Our own script averages the atoms' charges, and gives any maximum of the density on a bond between two like atoms of a non-metal or metalloid to those atoms.", "The remaining notes are on the crystal's structure and ground state.", "Pr is calculated as trivalent, with its 4f electrons held in the core, so their moment and levels are left out. Its PAW file is pslibrary's, regenerated with an added f projector that was set by agreement with VASP.", "The gap in r²SCAN is usually too narrow, but the 4f levels that are left out, above all Pr's and Tb's, can really lie inside a wide gap, and make the real one narrower still."], "caution": "The crystal's structure or ground state is in some doubt; see the notes after the results.", "structure": {"origin_choice": 2, "cell": {"a": 11.015, "c": 19.542}, "sites": [["Pr", "8a", 0, 0.25, 0.375], ["Pr", "8b", 0, 0.25, 0.125], ["P", "16e", 0.0374, 0, 0.25], ["S", "32g", 0.0671, 0.0017, 0.8362], ["S", "32g", 0.0936, 0.1131, 0.0017]], "relaxed_in": "r²SCAN", "starting_structure": "a measured one from the Crystallography Open Database"}, "values": {"mean_charges_e": {"Pr": 2.02, "P": 1.64, "S": -0.92}, "mean_basin_volumes_Å3": {"Pr": 20.0, "P": 10.0, "S": 29.5}}, "ground_state": {"method": "r²SCAN", "program": "our DFT code", "energy_above_hull_meV_per_atom": 0, "magnetic_order_without_4f_moments": "none"}, "notes_on_the_results": {"notes": ["The remaining notes are on the crystal's structure and ground state.", "Learned potentials relaxed some other structures of this formula and put them higher, and DFT didn't calculate them, so one may still be lower."]}, "run_times": {"this_property": ["Our DFT code, r²SCAN single point with Bader charges (48 atoms, 32 k-points): 28 s on 16 vCPUs (AMD EPYC)."]}}